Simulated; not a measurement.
{"formula": "RbLi7Si2O8", "space_group": "C2/m", "property": "shifts of the vibrations at Γ with pressure", "method": {"name": "harmonic modes at Γ, from force constants by perturbation theory in r²SCAN, in cells with 2% less and more volume, with the shape and atoms relaxed", "program": "The DFT code, with our own scripts for the modes and their slopes", "known_error": "In our tests on 14 insulators without moments, half of 62 measured slopes, all under 10 cm⁻¹ per GPa, were met within 0.4, and nine in ten within 1.1."}, "notes": ["A Grüneisen parameter is −d ln ν/d ln V, and a slope is that times the frequency over the bulk modulus, both at zero pressure and 0 K.", "A line whose frequency is imaginary or zero is given no shift.", "In our tests, two codes' Grüneisen parameters differed by up to 0.15 for lines above 170 cm⁻¹, and mostly by up to 0.4 for those from 90 to 150, and none under 90 was compared. For a line near 90 cm⁻¹ that pressure softens fast, they were −5.9 and −4.4.", "Polar modes are taken at their transverse frequencies.", "The cell's angles change too, so the axes' changes needn't add up to the volume's.", "A negative frequency is an imaginary one.", "Wavevectors q are in the reciprocal axes of the conventional cell.", "The remaining notes are on the crystal's structure and ground state.", "The gap in r²SCAN is typically 20 to 30% too narrow, by our tests."], "caution": "Some of these results are doubtful; see the notes after them.", "values": {"highest_mode_slope_cm-1_per_GPa": 4.2, "highest_mode_gruneisen_parameter": 0.31, "least_gruneisen_parameter_of_modes_from_50_cm-1": null, "modes": [{"frequency_cm-1": -16, "symmetry": "Au", "allowed_in": "infrared", "gruneisen_parameter": null, "slope_cm-1_per_GPa": null, "kinetic_energy_and_motion": "Li 53%, O 44%"}, {"frequency_cm-1": 72, "symmetry": "Bg", "allowed_in": "Raman", "gruneisen_parameter": null, "slope_cm-1_per_GPa": null, "kinetic_energy_and_motion": "O 44%, Li 42%"}, {"frequency_cm-1": 77, "symmetry": "Au", "allowed_in": "infrared", "gruneisen_parameter": 5.4, "slope_cm-1_per_GPa": 6.0, "kinetic_energy_and_motion": "Rb 69%, O 16%"}, {"frequency_cm-1": 82, "symmetry": "Ag", "allowed_in": "Raman", "gruneisen_parameter": 4.8, "slope_cm-1_per_GPa": 5.7, "kinetic_energy_and_motion": "Rb 98%"}, {"frequency_cm-1": 85, "symmetry": "Ag", "allowed_in": "Raman", "gruneisen_parameter": 4.7, "slope_cm-1_per_GPa": 5.8, "kinetic_energy_and_motion": "Rb 94%"}, {"frequency_cm-1": 92, "symmetry": "Bu", "allowed_in": "infrared", "gruneisen_parameter": 3.7, "slope_cm-1_per_GPa": 4.9, "kinetic_energy_and_motion": "Rb 56%, O 23%"}, {"frequency_cm-1": 96, "symmetry": "Bu", "allowed_in": "infrared", "gruneisen_parameter": 4.2, "slope_cm-1_per_GPa": 5.9, "kinetic_energy_and_motion": "Rb 58%, O 21%"}, {"frequency_cm-1": 105, "symmetry": "Bg", "allowed_in": "Raman", "gruneisen_parameter": 5.8, "slope_cm-1_per_GPa": 8.8, "kinetic_energy_and_motion": "Li 62%, O 30%"}, {"frequency_cm-1": 107, "symmetry": "Ag", "allowed_in": "Raman", "gruneisen_parameter": null, "slope_cm-1_per_GPa": null, "kinetic_energy_and_motion": "Li 48%, O 46%"}, {"frequency_cm-1": 116, "symmetry": "Au", "allowed_in": "infrared", "gruneisen_parameter": -2.4, "slope_cm-1_per_GPa": -4.1, "kinetic_energy_and_motion": "Li 92%"}, {"frequency_cm-1": 148, "symmetry": "Bg", "allowed_in": "Raman", "gruneisen_parameter": 0.6, "slope_cm-1_per_GPa": 1.2, "kinetic_energy_and_motion": "O 47%, Rb 24%, Si 16%"}, {"frequency_cm-1": 149, "symmetry": "Ag", "allowed_in": "Raman", "gruneisen_parameter": 1.2, "slope_cm-1_per_GPa": 2.7, "kinetic_energy_and_motion": "O 83%; turns SiO₄ groups"}, {"frequency_cm-1": 156, "symmetry": "Bg", "allowed_in": "Raman", "gruneisen_parameter": 1.2, "slope_cm-1_per_GPa": 2.7, "kinetic_energy_and_motion": "Rb 36%, O 31%, Li 23%"}, {"frequency_cm-1": 157, "symmetry": "Au", "allowed_in": "infrared", "gruneisen_parameter": 1.5, "slope_cm-1_per_GPa": 3.5, "kinetic_energy_and_motion": "Li 78%, O 18%"}, {"frequency_cm-1": 164, "symmetry": "Bu", "allowed_in": "infrared", "gruneisen_parameter": 1.9, "slope_cm-1_per_GPa": 4.5, "kinetic_energy_and_motion": "O 60%, Si 19%, Li 15%; shifts SiO₄ groups"}, {"frequency_cm-1": 166, "symmetry": "Ag", "allowed_in": "Raman", "gruneisen_parameter": -0.5, "slope_cm-1_per_GPa": -1.2, "kinetic_energy_and_motion": "O 54%, Si 27%, Li 19%; shifts SiO₄ groups"}, {"frequency_cm-1": 170, "symmetry": "Bu", "allowed_in": "infrared", "gruneisen_parameter": 2.66, "slope_cm-1_per_GPa": 6.5, "kinetic_energy_and_motion": "Li 39%, O 38%, Rb 16%"}, {"frequency_cm-1": 174, "symmetry": "Ag", "allowed_in": "Raman", "gruneisen_parameter": 1.77, "slope_cm-1_per_GPa": 4.4, "kinetic_energy_and_motion": "O 62%, Si 24%; shifts SiO₄ groups"}, {"frequency_cm-1": 174, "symmetry": "Bg", "allowed_in": "Raman", "gruneisen_parameter": 1.47, "slope_cm-1_per_GPa": 3.7, "kinetic_energy_and_motion": "O 37%, Rb 30%, Li 21%"}, {"frequency_cm-1": 183, "symmetry": "Bu", "allowed_in": "infrared", "gruneisen_parameter": null, "slope_cm-1_per_GPa": null, "kinetic_energy_and_motion": "Li 54%, O 29%"}, {"frequency_cm-1": 195, "symmetry": "Bu", "allowed_in": "infrared", "gruneisen_parameter": 1.12, "slope_cm-1_per_GPa": 3.1, "kinetic_energy_and_motion": "O 46%, Li 32%, Si 21%"}, {"frequency_cm-1": 203, "symmetry": "Au", "allowed_in": "infrared", "gruneisen_parameter": 0.76, "slope_cm-1_per_GPa": 2.2, "kinetic_energy_and_motion": "O 61%, Li 21%, Si 19%"}, {"frequency_cm-1": 210, "symmetry": "Au", "allowed_in": "infrared", "gruneisen_parameter": 1.24, "slope_cm-1_per_GPa": 3.7, "kinetic_energy_and_motion": "O 77%; turns SiO₄ groups"}, {"frequency_cm-1": 216, "symmetry": "Bg", "allowed_in": "Raman", "gruneisen_parameter": 0.77, "slope_cm-1_per_GPa": 2.4, "kinetic_energy_and_motion": "O 82%; turns SiO₄ groups"}, {"frequency_cm-1": 223, "symmetry": "Ag", "allowed_in": "Raman", "gruneisen_parameter": 0.28, "slope_cm-1_per_GPa": 0.9, "kinetic_energy_and_motion": "O 63%, Li 35%"}, {"frequency_cm-1": 228, "symmetry": "Au", "allowed_in": "infrared", "gruneisen_parameter": 1.88, "slope_cm-1_per_GPa": 6.2, "kinetic_energy_and_motion": "O 82%; turns SiO₄ groups"}, {"frequency_cm-1": 237, "symmetry": "Bg", "allowed_in": "Raman", "gruneisen_parameter": 1.39, "slope_cm-1_per_GPa": 4.7, "kinetic_energy_and_motion": "O 66%, Li 25%"}, {"frequency_cm-1": 247, "symmetry": "Bu", "allowed_in": "infrared", "gruneisen_parameter": 0.93, "slope_cm-1_per_GPa": 3.3, "kinetic_energy_and_motion": "O 63%, Li 34%"}, {"frequency_cm-1": 248, "symmetry": "Bu", "allowed_in": "infrared", "gruneisen_parameter": 0.88, "slope_cm-1_per_GPa": 3.1, "kinetic_energy_and_motion": "O 63%, Li 32%"}, {"frequency_cm-1": 256, "symmetry": "Au", "allowed_in": "infrared", "gruneisen_parameter": -0.42, "slope_cm-1_per_GPa": -1.6, "kinetic_energy_and_motion": "O 60%, Li 37%"}, {"frequency_cm-1": 261, "symmetry": "Ag", "allowed_in": "Raman", "gruneisen_parameter": 0.85, "slope_cm-1_per_GPa": 3.2, "kinetic_energy_and_motion": "O 58%, Si 38%; shifts SiO₄ groups"}, {"frequency_cm-1": 267, "symmetry": "Bg", "allowed_in": "Raman", "gruneisen_parameter": 1.2, "slope_cm-1_per_GPa": 4.6, "kinetic_energy_and_motion": "O 89%; turns SiO₄ groups"}, {"frequency_cm-1": 278, "symmetry": "Bg", "allowed_in": "Raman", "gruneisen_parameter": 0.83, "slope_cm-1_per_GPa": 3.3, "kinetic_energy_and_motion": "O 64%, Li 28%; turns SiO₄ groups"}, {"frequency_cm-1": 279, "symmetry": "Ag", "allowed_in": "Raman", "gruneisen_parameter": 1.03, "slope_cm-1_per_GPa": 4.2, "kinetic_energy_and_motion": "O 54%, Si 40%; shifts SiO₄ groups"}, {"frequency_cm-1": 290, "symmetry": "Au", "allowed_in": "infrared", "gruneisen_parameter": 1.28, "slope_cm-1_per_GPa": 5.4, "kinetic_energy_and_motion": "O 80%, Li 18%; turns SiO₄ groups"}, {"frequency_cm-1": 298, "symmetry": "Ag", "allowed_in": "Raman", "gruneisen_parameter": 0.46, "slope_cm-1_per_GPa": 2.0, "kinetic_energy_and_motion": "Li 74%, O 22%"}, {"frequency_cm-1": 310, "symmetry": "Bu", "allowed_in": "infrared", "gruneisen_parameter": 0.96, "slope_cm-1_per_GPa": 4.3, "kinetic_energy_and_motion": "Li 84%"}, {"frequency_cm-1": 312, "symmetry": "Au", "allowed_in": "infrared", "gruneisen_parameter": 0.33, "slope_cm-1_per_GPa": 1.5, "kinetic_energy_and_motion": "Li 87%"}, {"frequency_cm-1": 357, "symmetry": "Bu", "allowed_in": "infrared", "gruneisen_parameter": 0.78, "slope_cm-1_per_GPa": 4.0, "kinetic_energy_and_motion": "Li 77%, O 20%"}, {"frequency_cm-1": 366, "symmetry": "Au", "allowed_in": "infrared", "gruneisen_parameter": 1.97, "slope_cm-1_per_GPa": 10.4, "kinetic_energy_and_motion": "Li 70%, O 27%"}, {"frequency_cm-1": 376, "symmetry": "Au", "allowed_in": "infrared", "gruneisen_parameter": 0.56, "slope_cm-1_per_GPa": 3.0, "kinetic_energy_and_motion": "O 55%, Li 45%"}, {"frequency_cm-1": 378, "symmetry": "Ag", "allowed_in": "Raman", "gruneisen_parameter": 0.47, "slope_cm-1_per_GPa": 2.5, "kinetic_energy_and_motion": "O 61%, Li 37%; bends SiO₄ groups"}, {"frequency_cm-1": 379, "symmetry": "Bg", "allowed_in": "Raman", "gruneisen_parameter": 2.03, "slope_cm-1_per_GPa": 11.1, "kinetic_energy_and_motion": "Li 73%, O 25%"}, {"frequency_cm-1": 382, "symmetry": "Bg", "allowed_in": "Raman", "gruneisen_parameter": 1.73, "slope_cm-1_per_GPa": 9.5, "kinetic_energy_and_motion": "Li 76%, O 22%"}, {"frequency_cm-1": 385, "symmetry": "Bg", "allowed_in": "Raman", "gruneisen_parameter": 0.44, "slope_cm-1_per_GPa": 2.5, "kinetic_energy_and_motion": "O 56%, Li 42%"}, {"frequency_cm-1": 390, "symmetry": "Bu", "allowed_in": "infrared", "gruneisen_parameter": 0.77, "slope_cm-1_per_GPa": 4.3, "kinetic_energy_and_motion": "O 77%, Li 20%; bends SiO₄ groups"}, {"frequency_cm-1": 401, "symmetry": "Bu", "allowed_in": "infrared", "gruneisen_parameter": 0.63, "slope_cm-1_per_GPa": 3.7, "kinetic_energy_and_motion": "O 73%, Li 25%; bends SiO₄ groups"}, {"frequency_cm-1": 403, "symmetry": "Au", "allowed_in": "infrared", "gruneisen_parameter": 1.47, "slope_cm-1_per_GPa": 8.5, "kinetic_energy_and_motion": "Li 79%, O 19%"}, {"frequency_cm-1": 406, "symmetry": "Ag", "allowed_in": "Raman", "gruneisen_parameter": 0.22, "slope_cm-1_per_GPa": 1.3, "kinetic_energy_and_motion": "Li 50%, O 43%"}, {"frequency_cm-1": 407, "symmetry": "Ag", "allowed_in": "Raman", "gruneisen_parameter": 0.63, "slope_cm-1_per_GPa": 3.7, "kinetic_energy_and_motion": "Li 58%, O 39%"}, {"frequency_cm-1": 419, "symmetry": "Bg", "allowed_in": "Raman", "gruneisen_parameter": 0.66, "slope_cm-1_per_GPa": 4.0, "kinetic_energy_and_motion": "O 67%, Li 28%; bends SiO₄ groups"}, {"frequency_cm-1": 425, "symmetry": "Ag", "allowed_in": "Raman", "gruneisen_parameter": 0.58, "slope_cm-1_per_GPa": 3.6, "kinetic_energy_and_motion": "Li 57%, O 40%"}, {"frequency_cm-1": 438, "symmetry": "Bu", "allowed_in": "infrared", "gruneisen_parameter": 0.75, "slope_cm-1_per_GPa": 4.8, "kinetic_energy_and_motion": "Li 68%, O 23%"}, {"frequency_cm-1": 441, "symmetry": "Au", "allowed_in": "infrared", "gruneisen_parameter": 0.61, "slope_cm-1_per_GPa": 3.9, "kinetic_energy_and_motion": "O 83%, Li 17%; bends SiO₄ groups"}, {"frequency_cm-1": 446, "symmetry": "Bu", "allowed_in": "infrared", "gruneisen_parameter": 0.93, "slope_cm-1_per_GPa": 6.0, "kinetic_energy_and_motion": "Li 48%, O 39%"}, {"frequency_cm-1": 451, "symmetry": "Ag", "allowed_in": "Raman", "gruneisen_parameter": 1.02, "slope_cm-1_per_GPa": 6.6, "kinetic_energy_and_motion": "Li 50%, O 42%"}, {"frequency_cm-1": 457, "symmetry": "Bu", "allowed_in": "infrared", "gruneisen_parameter": 0.89, "slope_cm-1_per_GPa": 5.9, "kinetic_energy_and_motion": "Li 50%, O 38%"}, {"frequency_cm-1": 470, "symmetry": "Ag", "allowed_in": "Raman", "gruneisen_parameter": 1.54, "slope_cm-1_per_GPa": 10.4, "kinetic_energy_and_motion": "Li 80%, O 19%"}, {"frequency_cm-1": 473, "symmetry": "Au", "allowed_in": "infrared", "gruneisen_parameter": 0.91, "slope_cm-1_per_GPa": 6.2, "kinetic_energy_and_motion": "Li 61%, O 28%"}, {"frequency_cm-1": 474, "symmetry": "Bu", "allowed_in": "infrared", "gruneisen_parameter": 0.69, "slope_cm-1_per_GPa": 4.7, "kinetic_energy_and_motion": "Li 65%, O 28%"}, {"frequency_cm-1": 476, "symmetry": "Bg", "allowed_in": "Raman", "gruneisen_parameter": 1.14, "slope_cm-1_per_GPa": 7.8, "kinetic_energy_and_motion": "Li 78%, O 18%"}, {"frequency_cm-1": 482, "symmetry": "Bu", "allowed_in": "infrared", "gruneisen_parameter": 0.41, "slope_cm-1_per_GPa": 2.8, "kinetic_energy_and_motion": "O 45%, Li 42%"}, {"frequency_cm-1": 487, "symmetry": "Bu", "allowed_in": "infrared", "gruneisen_parameter": 0.67, "slope_cm-1_per_GPa": 4.7, "kinetic_energy_and_motion": "Li 67%, O 25%"}, {"frequency_cm-1": 488, "symmetry": "Ag", "allowed_in": "Raman", "gruneisen_parameter": 1.7, "slope_cm-1_per_GPa": 12.0, "kinetic_energy_and_motion": "Li 76%, O 22%"}, {"frequency_cm-1": 497, "symmetry": "Ag", "allowed_in": "Raman", "gruneisen_parameter": 0.54, "slope_cm-1_per_GPa": 3.9, "kinetic_energy_and_motion": "O 53%, Li 29%, Si 18%; bends SiO₄ groups"}, {"frequency_cm-1": 505, "symmetry": "Bg", "allowed_in": "Raman", "gruneisen_parameter": 1.13, "slope_cm-1_per_GPa": 8.3, "kinetic_energy_and_motion": "O 58%, Li 40%"}, {"frequency_cm-1": 515, "symmetry": "Au", "allowed_in": "infrared", "gruneisen_parameter": 1.42, "slope_cm-1_per_GPa": 10.5, "kinetic_energy_and_motion": "Li 57%, O 42%"}, {"frequency_cm-1": 517, "symmetry": "Bu", "allowed_in": "infrared", "gruneisen_parameter": 1.03, "slope_cm-1_per_GPa": 7.7, "kinetic_energy_and_motion": "Li 76%"}, {"frequency_cm-1": 530, "symmetry": "Bu", "allowed_in": "infrared", "gruneisen_parameter": 1.09, "slope_cm-1_per_GPa": 8.3, "kinetic_energy_and_motion": "Li 71%, O 23%"}, {"frequency_cm-1": 530, "symmetry": "Ag", "allowed_in": "Raman", "gruneisen_parameter": 0.3, "slope_cm-1_per_GPa": 2.3, "kinetic_energy_and_motion": "Li 45%, O 44%"}, {"frequency_cm-1": 542, "symmetry": "Bu", "allowed_in": "infrared", "gruneisen_parameter": 1.26, "slope_cm-1_per_GPa": 9.9, "kinetic_energy_and_motion": "Li 74%, O 24%"}, {"frequency_cm-1": 543, "symmetry": "Ag", "allowed_in": "Raman", "gruneisen_parameter": 0.9, "slope_cm-1_per_GPa": 7.0, "kinetic_energy_and_motion": "Li 67%, O 30%"}, {"frequency_cm-1": 545, "symmetry": "Au", "allowed_in": "infrared", "gruneisen_parameter": 1.48, "slope_cm-1_per_GPa": 11.7, "kinetic_energy_and_motion": "Li 79%, O 18%"}, {"frequency_cm-1": 551, "symmetry": "Bg", "allowed_in": "Raman", "gruneisen_parameter": 1.39, "slope_cm-1_per_GPa": 11.0, "kinetic_energy_and_motion": "Li 74%, O 26%"}, {"frequency_cm-1": 554, "symmetry": "Au", "allowed_in": "infrared", "gruneisen_parameter": 1.22, "slope_cm-1_per_GPa": 9.8, "kinetic_energy_and_motion": "Li 73%, O 26%"}, {"frequency_cm-1": 557, "symmetry": "Bg", "allowed_in": "Raman", "gruneisen_parameter": 1.31, "slope_cm-1_per_GPa": 10.5, "kinetic_energy_and_motion": "Li 73%, O 26%"}, {"frequency_cm-1": 562, "symmetry": "Bu", "allowed_in": "infrared", "gruneisen_parameter": 1.24, "slope_cm-1_per_GPa": 10.1, "kinetic_energy_and_motion": "Li 70%, O 26%"}, {"frequency_cm-1": 581, "symmetry": "Bu", "allowed_in": "infrared", "gruneisen_parameter": 1.12, "slope_cm-1_per_GPa": 9.4, "kinetic_energy_and_motion": "Li 72%, O 24%"}, {"frequency_cm-1": 585, "symmetry": "Bg", "allowed_in": "Raman", "gruneisen_parameter": 0.8, "slope_cm-1_per_GPa": 6.8, "kinetic_energy_and_motion": "O 58%, Li 36%; bends SiO₄ groups"}, {"frequency_cm-1": 588, "symmetry": "Bg", "allowed_in": "Raman", "gruneisen_parameter": 0.93, "slope_cm-1_per_GPa": 7.8, "kinetic_energy_and_motion": "O 50%, Li 40%; bends SiO₄ groups"}, {"frequency_cm-1": 589, "symmetry": "Au", "allowed_in": "infrared", "gruneisen_parameter": 0.86, "slope_cm-1_per_GPa": 7.3, "kinetic_energy_and_motion": "Li 53%, O 41%"}, {"frequency_cm-1": 589, "symmetry": "Bu", "allowed_in": "infrared", "gruneisen_parameter": 0.94, "slope_cm-1_per_GPa": 8.0, "kinetic_energy_and_motion": "Li 67%, O 26%"}, {"frequency_cm-1": 590, "symmetry": "Ag", "allowed_in": "Raman", "gruneisen_parameter": 0.87, "slope_cm-1_per_GPa": 7.4, "kinetic_energy_and_motion": "Li 58%, O 36%"}, {"frequency_cm-1": 596, "symmetry": "Bu", "allowed_in": "infrared", "gruneisen_parameter": 1.03, "slope_cm-1_per_GPa": 8.8, "kinetic_energy_and_motion": "Li 63%, O 33%"}, {"frequency_cm-1": 597, "symmetry": "Ag", "allowed_in": "Raman", "gruneisen_parameter": 1.02, "slope_cm-1_per_GPa": 8.8, "kinetic_energy_and_motion": "Li 57%, O 38%"}, {"frequency_cm-1": 601, "symmetry": "Au", "allowed_in": "infrared", "gruneisen_parameter": 0.7, "slope_cm-1_per_GPa": 6.0, "kinetic_energy_and_motion": "O 67%, Li 26%; bends SiO₄ groups"}, {"frequency_cm-1": 619, "symmetry": "Ag", "allowed_in": "Raman", "gruneisen_parameter": 0.86, "slope_cm-1_per_GPa": 7.7, "kinetic_energy_and_motion": "Li 65%, O 27%"}, {"frequency_cm-1": 631, "symmetry": "Ag", "allowed_in": "Raman", "gruneisen_parameter": 0.79, "slope_cm-1_per_GPa": 7.2, "kinetic_energy_and_motion": "O 52%, Li 45%"}, {"frequency_cm-1": 635, "symmetry": "Bu", "allowed_in": "infrared", "gruneisen_parameter": 0.78, "slope_cm-1_per_GPa": 7.1, "kinetic_energy_and_motion": "Li 68%, O 27%"}, {"frequency_cm-1": 832, "symmetry": "Ag", "allowed_in": "Raman", "gruneisen_parameter": 0.47, "slope_cm-1_per_GPa": 5.6, "kinetic_energy_and_motion": "O 98%; stretches Si–O symmetrically"}, {"frequency_cm-1": 841, "symmetry": "Bu", "allowed_in": "infrared", "gruneisen_parameter": 0.48, "slope_cm-1_per_GPa": 5.8, "kinetic_energy_and_motion": "O 91%; stretches Si–O symmetrically"}, {"frequency_cm-1": 841, "symmetry": "Ag", "allowed_in": "Raman", "gruneisen_parameter": 0.44, "slope_cm-1_per_GPa": 5.3, "kinetic_energy_and_motion": "O 92%; stretches Si–O symmetrically"}, {"frequency_cm-1": 848, "symmetry": "Bu", "allowed_in": "infrared", "gruneisen_parameter": 0.49, "slope_cm-1_per_GPa": 6.0, "kinetic_energy_and_motion": "O 91%; stretches Si–O symmetrically"}, {"frequency_cm-1": 883, "symmetry": "Ag", "allowed_in": "Raman", "gruneisen_parameter": 0.47, "slope_cm-1_per_GPa": 5.9, "kinetic_energy_and_motion": "O 55%, Si 43%; stretches Si–O antisymmetrically"}, {"frequency_cm-1": 898, "symmetry": "Bg", "allowed_in": "Raman", "gruneisen_parameter": 0.37, "slope_cm-1_per_GPa": 4.8, "kinetic_energy_and_motion": "O 52%, Si 48%; stretches Si–O antisymmetrically"}, {"frequency_cm-1": 900, "symmetry": "Ag", "allowed_in": "Raman", "gruneisen_parameter": 0.56, "slope_cm-1_per_GPa": 7.3, "kinetic_energy_and_motion": "O 54%, Si 46%; stretches Si–O antisymmetrically"}, {"frequency_cm-1": 901, "symmetry": "Bu", "allowed_in": "infrared", "gruneisen_parameter": 0.34, "slope_cm-1_per_GPa": 4.4, "kinetic_energy_and_motion": "O 54%, Si 43%; stretches Si–O antisymmetrically"}, {"frequency_cm-1": 907, "symmetry": "Bu", "allowed_in": "infrared", "gruneisen_parameter": 0.32, "slope_cm-1_per_GPa": 4.1, "kinetic_energy_and_motion": "O 54%, Si 43%; stretches Si–O antisymmetrically"}, {"frequency_cm-1": 907, "symmetry": "Au", "allowed_in": "infrared", "gruneisen_parameter": 0.4, "slope_cm-1_per_GPa": 5.3, "kinetic_energy_and_motion": "O 52%, Si 47%; stretches Si–O antisymmetrically"}, {"frequency_cm-1": 913, "symmetry": "Au", "allowed_in": "infrared", "gruneisen_parameter": 0.36, "slope_cm-1_per_GPa": 4.7, "kinetic_energy_and_motion": "O 51%, Si 48%; stretches Si–O antisymmetrically"}, {"frequency_cm-1": 918, "symmetry": "Ag", "allowed_in": "Raman", "gruneisen_parameter": 0.46, "slope_cm-1_per_GPa": 6.0, "kinetic_energy_and_motion": "O 52%, Si 47%; stretches Si–O antisymmetrically"}, {"frequency_cm-1": 920, "symmetry": "Bg", "allowed_in": "Raman", "gruneisen_parameter": 0.37, "slope_cm-1_per_GPa": 4.9, "kinetic_energy_and_motion": "O 51%, Si 48%; stretches Si–O antisymmetrically"}, {"frequency_cm-1": 936, "symmetry": "Bu", "allowed_in": "infrared", "gruneisen_parameter": 0.57, "slope_cm-1_per_GPa": 7.7, "kinetic_energy_and_motion": "O 54%, Si 42%; stretches Si–O antisymmetrically"}, {"frequency_cm-1": 939, "symmetry": "Bu", "allowed_in": "infrared", "gruneisen_parameter": 0.58, "slope_cm-1_per_GPa": 7.8, "kinetic_energy_and_motion": "O 55%, Si 42%; stretches Si–O antisymmetrically"}, {"frequency_cm-1": 944, "symmetry": "Ag", "allowed_in": "Raman", "gruneisen_parameter": 0.31, "slope_cm-1_per_GPa": 4.2, "kinetic_energy_and_motion": "O 58%, Si 40%; stretches Si–O antisymmetrically"}], "bulk_modulus_GPa": 69, "percent_change_of_axes_for_1_percent_of_volume": {"a": 0.37, "b": 0.28, "c": 0.35}}, "structure": {"cell": {"a": 15.568, "b": 6.341, "c": 7.73, "beta": 90.54}, "sites": [["Rb", "4i", 0.2446, 0, 0.4689], ["Li", "2a", 0, 0, 0], ["Li", "2b", 0, 0.5, 0], ["Li", "4i", 0.0672, 0, 0.2897], ["Li", "4i", 0.3569, 0, 0.1343], ["Li", "8j", 0.0687, 0.2542, 0.633], ["Li", "8j", 0.1843, 0.2572, 0.1322], ["Si", "4i", 0.1468, 0, 0.861], ["Si", "4i", 0.4296, 0, 0.7066], ["O", "4i", 0.0522, 0, 0.7641], ["O", "4i", 0.1279, 0, 0.0697], ["O", "4i", 0.384, 0, 0.8975], ["O", "4i", 0.467, 0, 0.2506], ["O", "8j", 0.0984, 0.2831, 0.3944], ["O", "8j", 0.1965, 0.2172, 0.8063]], "relaxed_in": "r²SCAN", "starting_structure": "a calculated one from the Materials Project"}, "ground_state": {"method": "r²SCAN", "program": "dft", "energy_above_hull_meV_per_atom": 0, "magnetic_order": "none"}, "notes_on_the_results": {"notes": ["The lines at 72, 107 and 183 cm⁻¹ move too unevenly on the two sides to have a single slope. Squeezing and stretching give Grüneisen parameters of 8.39 and 2.68 at 72 cm⁻¹; 6.56 and 3.33 at 107 cm⁻¹; 1.85 and 0.95 at 183 cm⁻¹. Any other figure for such a line is the mean of the two sides', and counts as no value.", "The lowest frequency is too near zero to tell whether the crystal would distort, since for such a vibration a real one under 60 cm⁻¹ can't be told from an imaginary one.", "Its harmonic spectrum, by frozen waves, has a mode of 59i cm⁻¹ at q = (0, 0, 1/2), so the crystal may distort at 0 K, and all of this is for the undistorted structure."]}, "run_times": {"this_property": ["r²SCAN relaxation in a fixed cell, 7 runs (36 atoms, 96 k-points): from 16 s (2 steps) to 43 s (6 steps) on 16 vCPUs (AMD EPYC), summing to 3.1 min.", "r²SCAN DFPT Γ-point phonons with their ground state, 3 runs (36 atoms, 30 k-points): 97 s to 1.9 min each on 16 vCPUs (Intel Xeon), summing to 5.3 min.", "Together these used 2.2 vCPU-hours."]}}